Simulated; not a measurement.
{"formula": "K2GeF6", "space_group": "P6_3mc", "property": "refractive index and optical absorption", "method": {"name": "r²SCAN by independent particles, moved to HSE06's gap, without excitons, local fields, phonons or spin–orbit coupling", "program": "dft", "known_error": "In our tests on 54 crystals with direct gaps over 1.2 eV, it missed the refractive index measured below the gap by 3% on average, while Abbe numbers were about a quarter too high, and absorption near the edge was often only half the measured."}, "notes": ["The onsets rest on HSE06's gap, which is too narrow in such halides, and leave out excitons, which lower a real edge and so take back part of that error. In our tests on five, that gap lay from 1.5 eV under the measured edge of absorption to 0.3 above it.", "The remaining notes are on the crystal's structure and ground state.", "The gap of a halide in r²SCAN is typically 25 to 35% too narrow, by our tests."], "values": {"refractive_index_at_long_wavelengths": 1.41, "electronic_permittivity": 1.99, "refractive_index_at_589_nm": 1.42, "refractive_index_at_589_nm_by_polarisation": {"across c": 1.42, "along c": 1.41}, "birefringence_at_long_wavelengths": 0.005, "birefringence_at_589_nm": 0.005, "abbe_number": 120, "onset_of_direct_absorption_at_1_per_μm_eV": 9.27, "onset_above_band_gap_eV": 0.48, "onset_of_direct_absorption_at_10_per_μm_eV": 9.58, "direct_absorption_at_589_nm_per_μm": 0, "efficiency_of_an_ideal_solar_cell_0.5_μm_thick_by_direct_absorption_percent": 0.0}, "measured": ["Measured on K2GeF6 (hexagonal): refractive index 1.381 (at 589 nm, along c).", "Measured on K2GeF6 (P-3m1): refractive index 1.383 (single crystal, at 589 nm, in the basal plane).", "Measured on K2GeF6 (P-3m1): refractive index 1.381 (at 589 nm, least principal value).", "Measured on K2GeF6 (hexagonal): refractive index 1.383 (at 589 nm, in the basal plane).", "Measured on K2GeF6 (P-3m1): refractive index 1.381 (single crystal, at 589 nm, along c).", "Measured on K2GeF6 (P-3m1): refractive index 1.383 (at 589 nm, middle principal value)."], "structure": {"cell": {"a": 5.696, "c": 9.26}, "sites": [["K", "2a", 0, 0, 0], ["K", "2b", "1/3", "2/3", 0.2237], ["Ge", "2b", "1/3", "2/3", 0.8402], ["F", "6c", 0.1811, 0.8189, 0.7327], ["F", "6c", 0.4817, 0.5183, 0.9546]], "relaxed_in": "r²SCAN", "starting_structure": "a calculated one from the Materials Project"}, "ground_state": {"method": "r²SCAN", "program": "dft", "energy_above_hull_meV_per_atom": 0, "magnetic_order": "none"}, "notes_on_the_results": {"notes": ["Every transition is moved up by 1.47 eV, which makes the least direct gap 8.79 eV, as in HSE06. That is also its band gap.", "The transition across r²SCAN's least direct gap, at Γ, is forbidden or nearly so: its Kane energy 2|p|²/m is under 0.01 eV. The first transition at that point whose mean Kane energy is 1 eV or more lies 0.46 eV higher.", "Direct absorption that is under 1 per μm, but can still matter in a thick piece, begins at the least direct gap of 8.79 eV.", "Some polarisation reaches 1 per μm at 9.24 eV, and at 9.33 eV all of them do, a spread of 0.09 eV. By axis, it is first reached at 9.33 eV across c and 9.24 eV along c.", "Up to 16 eV, the mean ε₂, smoothed, has peaks of 1.5 at 10.8 eV, 1.0 at 12.8 eV, 2.6 at 13.5 eV and 2.0 at 14.3 eV."]}, "run_times": {"this_property": ["HSE06 single point with band energies (18 atoms, 32 k-points, bands at 2 k-points): 19 s on 16 vCPUs (AMD EPYC).", "r²SCAN single point with independent-particle optics, 2 runs (18 atoms, 75 k-points): 17 s (1 k-point for the optics, 42 empty bands) and 7.4 min (64 empty bands) on 4 vCPUs (AMD EPYC).", "Together these used 36 vCPU-minutes."]}}